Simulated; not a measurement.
{"formula": "CsTl2VCl6", "space_group": "R-3", "property": "band gap", "method": {"name": "HSE06, without phonons or spin–orbit coupling, but for the values that name the coupling", "program": "dft", "known_error": "In our tests on 44 magnetic insulators of 3d metals, HSE06 missed the measured gap, mostly an edge of absorption, by 0.7 eV on average, and was usually too wide."}, "notes": ["The least direct gap is taken within one spin.", "Excitations within a partly filled d shell can absorb light far below this gap.", "That is with the moments along c, and is only an estimate, since a magnet's band edges may be other states in the two methods.", "Coordinates of k are in the reciprocal axes of the conventional cell.", "The remaining notes are on the crystal's structure and ground state.", "r²SCAN+U+rVV10 can choose the wrong magnetic order, or give one to a crystal that really has none."], "caution": "The crystal's structure or ground state is in some doubt; see the notes after the results.", "values": {"band_gap_eV": 2.85, "gap_type": "indirect", "valence_top_at": "zone-boundary point k = (0.5, 0, 0.5)", "conduction_bottom_at": "Γ", "least_direct_gap_eV": 2.93, "least_direct_gap_at": "zone-boundary point k = (0.5, 0, 0.5)", "band_gap_with_spin_orbit_eV": 2.84, "sizes_of_the_largest_moments_within_atomic_spheres_μB": {"V": 1.76}}, "structure": {"cell": {"a": 8.114, "c": 16.381}, "sites": [["Cs", "3a", 0, 0, 0], ["Tl", "6c", 0, 0, 0.2661], ["V", "3b", 0, 0, 0.5], ["Cl", "18f", 0.0179, 0.2492, 0.5844]], "relaxed_in": "r²SCAN+U+rVV10 (U = 1 eV on V)", "starting_structure": "a calculated one from the Alexandria database"}, "ground_state": {"method": "r²SCAN+U+rVV10", "program": "dft", "energy_above_hull_meV_per_atom": 59, "band_gap_eV": 1.45, "band_gap_with_spin_orbit_eV": 1.44, "magnetic_order": "ferromagnetic", "kind_of_order_is_decided_in_this_method": false}, "notes_on_the_results": {"notes": ["Both edges belong to the majority spin.", "The gap with spin–orbit coupling is HSE06's, less the 0.01 eV that the coupling takes from the gap in r²SCAN+U+rVV10 on this structure.", "The remaining notes are on the crystal's structure and ground state.", "The crystal's relaxation moved far from the starting structure.", "The crystal's relaxation began in space group R3 with 10 atoms in the primitive cell, and ended within 0.03 Å of the higher symmetry of space group R-3.", "The magnetic order is undecided, since the lowest states are too close to rank with confidence. The spins lie 7.2 Å or more apart and hardly couple, so they would be paramagnetic at all but the lowest temperatures.", "The gap depends on the order: in r²SCAN+U+rVV10 and on the same k-points, another state, with opposed spins and no net moment, has a gap that is 0.06 eV wider."]}, "run_times": {"this_property": ["HSE06 single point with band energies (10 atoms, 3×3×3 k-mesh, bands at 3 k-points, spin-polarised): 54 s on 16 vCPUs (Intel Xeon)."]}}